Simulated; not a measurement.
{"material": "amorphous Ti₀.₆Si₀.₄O₂ on InGaAs₂", "family": "amorphous insulators on silicon, germanium and other cubic channels", "design": {"channel": "InGaAs2", "host": "Ti", "guest": "Si", "share": 0.4, "nitrogen": 0}, "what": "one periodic stack of amorphous Ti₀.₆Si₀.₄O₂ and InGaAs₂(001), with two interfaces", "formula": "Ga24In24Ti30As40O112Si20", "method": "A stack is periodic, with two abrupt interfaces on InGaAs₂(001), and has no native oxide, interlayer, hydrogen or fixed charge. Both of the channel's faces end in Ga and In. The insulator has just enough extra anions to take the electrons of the faces' cut bonds. The channel is an unstrained, ordered cell of eight atoms, and not a random alloy. The insulator was melted and quenched between the faces by the learned potential PET-MAD, with every mass set to 25 u, under restraints that keep the channel whole, its back bonds free of anions, the anions apart and the film unpolarised. Then r²SCAN relaxed it for up to about eight steps at one k-point, with the channel's inner planes held, and lined up the two sides by the potentials at their atoms. The insulator's edges are medians over 6 cells of the glass alone, which PET-MAD quenched and r²SCAN relaxed. They are from PBE0 with 1/ε∞ of exact exchange, in one snapshot of PET-MAD's zero-point and 300 K vibrations. The channel's edges are HSE06's at r²SCAN's lattice, with the valence edge raised as spin–orbit coupling raises r²SCAN's. The code is our DFT code, but for the channel's lattice and spin–orbit shift and the glass's ε∞, which are VASP's.", "check_against_measurements": {"summary": "This method failed its check, against internal photoemission from one group on 12 channels and photoemission from seven groups on silicon. Between channels, a change in the insulator's conduction edge over the channel's valence edge was 0.68 eV off (root mean square), where 0.5 was allowed and predicting no change gives 0.70. A change of insulator was 0.69 eV off for electrons, against 0.64, and 0.87 for holes, against 0.92. Without silica, both were about twice as far off as predicting no change. Against internal photoemission, the conduction edges of insulators other than silica lay 0.5 eV too low on silicon, on average, and 0.5 eV too high on germanium. Barriers for holes were 0.7 eV too high on average, and Al₂O₃'s and HfO₂'s on silicon 0.9 to 2.3 eV too high. Nine of the alloy channels weren't compared, SiGe among them. The channel's gap, which the barrier for electrons subtracts, is unchecked, as are the density, the permittivity and the bonds.", "properties": {}}, "caveats": ["The potential feels no long-range field, and it sets where the ions near the interface end up, and so the interface's dipole. Melting eight pairs again in r²SCAN moved their mean barriers by up to 0.7 eV, and the standard errors leave that out.", "A stack has a gap if r²SCAN gives it over 0.3 eV at its one k-point. The others are averaged in, and the mean is unsound if they are the majority.", "By our own rule, a cell is partly crystallised if its cations' strongest Bragg peak is over half a perfect crystal's. Glassy ones have 0.15 to 0.4 of it, and some lie between.", "The hybrid's gaps of these glasses can miss those of real films by about 2 eV either way. Silica's is 9.9 eV against a measured 8.9 (Afanas'ev and Stesmans, 2000)."], "this_stack": {"electron_barrier_ev": 2.124, "hole_barrier_ev": 3.474, "r2scan_gap_at_one_k_point_ev": 1.273}, "mean_of_all_stacks": {"electron_barrier_ev": 2.17, "hole_barrier_ev": 3.428, "percent_with_a_gap": 100.0}, "partly_crystallised": false, "strongest_bragg_peak_of_the_cations": 0.177, "mean_atom_of_the_channel_faces": {"bonds_to_insulator_anions": 2.438, "bonds_to_insulator_cations": 0.125, "bonds_along_the_face": 0.0, "share_with_under_four_bonds": 0.062}, "largest_force_left_ev_angstrom": 0.057, "quench_ps": 13.8, "structure_from_learned_potential": {"lattice_angstrom": [[11.782, 0.0, 0.0], [0.0, 11.782, 0.0], [0.0, 0.0, 33.084]], "sites_fractional": [["Ga", 0.9692, 0.938, 0.4464], ["In", 0.2846, 0.2949, 0.4591], ["Ga", 0.9774, 0.5066, 0.4443], ["In", 0.288, 0.7967, 0.4529], ["Ga", 0.5115, 0.0044, 0.4275], ["In", 0.7246, 0.2398, 0.4388], ["Ga", 0.5006, 0.4989, 0.4339], ["In", 0.7225, 0.7298, 0.4445], ["As", 0.116, 0.3762, 0.4092], ["As", 0.3742, 0.1413, 0.4031], ["As", 0.1194, 0.8654, 0.4015], ["As", 0.3837, 0.6426, 0.4001], ["As", 0.6027, 0.3648, 0.3913], ["As", 0.8912, 0.1249, 0.4045], ["As", 0.6189, 0.8627, 0.3918], ["As", 0.8782, 0.6341, 0.3981], ["Ga", 0.002, 0.2496, 0.3589], ["In", 0.2456, 0.0024, 0.3573], ["Ga", 0.0016, 0.7496, 0.3548], ["In", 0.2481, 0.5023, 0.3594], ["Ga", 0.4893, 0.241, 0.3518], ["In", 0.7584, 0.0061, 0.3566], ["Ga", 0.4959, 0.7456, 0.3518], ["In", 0.7486, 0.4993, 0.3554], ["As", 0.1151, 0.125, 0.3116], ["As", 0.385, 0.375, 0.3116], ["As", 0.1151, 0.625, 0.3116], ["As", 0.385, 0.875, 0.3116], ["As", 0.6151, 0.125, 0.3116], ["As", 0.885, 0.375, 0.3116], ["As", 0.6151, 0.625, 0.3116], ["As", 0.885, 0.875, 0.3116], ["Ga", 0.0, 0.0, 0.2671], ["In", 0.25, 0.25, 0.2671], ["Ga", 0.0, 0.5, 0.2671], ["In", 0.25, 0.75, 0.2671], ["Ga", 0.5, 0.0, 0.2671], ["In", 0.75, 0.25, 0.2671], ["Ga", 0.5, 0.5, 0.2671], ["In", 0.75, 0.75, 0.2671], ["As", 0.1151, 0.375, 0.2226], ["As", 0.385, 0.125, 0.2226], ["As", 0.1151, 0.875, 0.2226], ["As", 0.385, 0.625, 0.2226], ["As", 0.6151, 0.375, 0.2226], ["As", 0.885, 0.125, 0.2226], ["As", 0.6151, 0.875, 0.2226], ["As", 0.885, 0.625, 0.2226], ["Ga", 0.0, 0.25, 0.1781], ["In", 0.25, 0.0, 0.1781], ["Ga", 0.0, 0.75, 0.1781], ["In", 0.25, 0.5, 0.1781], ["Ga", 0.5, 0.25, 0.1781], ["In", 0.75, 0.0, 0.1781], ["Ga", 0.5, 0.75, 0.1781], ["In", 0.75, 0.5, 0.1781], ["As", 0.1151, 0.125, 0.1335], ["As", 0.385, 0.375, 0.1335], ["As", 0.1151, 0.625, 0.1335], ["As", 0.385, 0.875, 0.1335], ["As", 0.6151, 0.125, 0.1335], ["As", 0.885, 0.375, 0.1335], ["As", 0.6151, 0.625, 0.1335], ["As", 0.885, 0.875, 0.1335], ["Ga", 0.0034, 0.9984, 0.0914], ["In", 0.261, 0.2423, 0.0862], ["Ga", 0.9985, 0.5072, 0.0899], ["In", 0.2589, 0.7437, 0.0879], ["Ga", 0.4898, 0.0084, 0.0877], ["In", 0.7511, 0.2488, 0.0898], ["Ga", 0.5033, 0.495, 0.0896], ["In", 0.7581, 0.7434, 0.0889], ["As", 0.138, 0.3971, 0.0491], ["As", 0.3759, 0.1111, 0.0338], ["As", 0.1136, 0.8723, 0.0457], ["As", 0.3879, 0.6104, 0.0426], ["As", 0.6189, 0.3699, 0.0451], ["As", 0.8956, 0.1279, 0.0478], ["As", 0.621, 0.8864, 0.0498], ["As", 0.8868, 0.6183, 0.0432], ["Ga", 0.0024, 0.2831, 0.0136], ["In", 0.1609, 0.0167, 0.9885], ["Ga", 0.9921, 0.7665, 0.9959], ["In", 0.2756, 0.4667, 0.9878], ["Ga", 0.5283, 0.2252, 0.9992], ["In", 0.7678, 0.994, 0.0047], ["Ga", 0.5413, 0.7242, 0.0172], ["In", 0.732, 0.5032, 0.9956], ["Ti", 0.6662, 0.7153, 0.7301], ["Si", 0.6185, 0.4451, 0.7626], ["Ti", 0.2611, 0.1536, 0.7115], ["Ti", 0.7238, 0.997, 0.4899], ["Si", 0.5236, 0.3874, 0.9371], ["O", 0.6931, 0.5072, 0.5301], ["O", 0.8425, 0.5907, 0.95], ["O", 0.1494, 0.6391, 0.8857], ["O", 0.3537, 0.756, 0.8672], ["Ti", 0.1024, 0.7547, 0.6121], ["O", 0.9068, 0.226, 0.6156], ["O", 0.5622, 0.2513, 0.9403], ["O", 0.8737, 0.6479, 0.5137], ["O", 0.3338, 0.0545, 0.6786], ["Si", 0.1091, 0.9868, 0.8466], ["O", 0.4817, 0.4178, 0.8918], ["O", 0.1239, 0.2185, 0.6007], ["O", 0.7477, 0.4073, 0.7735], ["Ti", 0.75, 0.1118, 0.7496], ["Si", 0.2849, 0.8564, 0.8902], ["O", 0.5528, 0.8892, 0.8523], ["O", 0.4174, 0.8543, 0.5441], ["Si", 0.2324, 0.2769, 0.6269], ["O", 0.9052, 0.8066, 0.7971], ["O", 0.7698, 0.9235, 0.8631], ["Ti", 0.8086, 0.7421, 0.6244], ["O", 0.2038, 0.692, 0.7929], ["Ti", 0.386, 0.1851, 0.5515], ["O", 0.0579, 0.9838, 0.8009], ["Si", 0.0018, 0.6899, 0.5069], ["O", 0.4001, 0.7939, 0.7864], ["O", 0.4321, 0.575, 0.5603], ["Si", 0.9064, 0.3021, 0.8819], ["O", 0.2252, 0.4078, 0.6145], ["O", 0.6319, 0.5704, 0.7438], ["O", 0.8582, 0.22, 0.748], ["O", 0.3795, 0.2151, 0.74], ["O", 0.0292, 0.0312, 0.4876], ["O", 0.9031, 0.3034, 0.8328], ["O", 0.5707, 0.6911, 0.61], ["Ti", 0.2718, 0.6424, 0.6735], ["Ti", 0.0992, 0.8943, 0.529], ["Ti", 0.0037, 0.2923, 0.5779], ["Ti", 0.9218, 0.927, 0.9218], ["O", 0.128, 0.4047, 0.9448], ["O", 0.6509, 0.6713, 0.9842], ["Ti", 0.7248, 0.0092, 0.6524], ["O", 0.3125, 0.6683, 0.4934], ["Ti", 0.745, 0.6698, 0.543], ["O", 0.6467, 0.5426, 0.4536], ["O", 0.2857, 0.2215, 0.9081], ["Ti", 0.9988, 0.0675, 0.6198], ["O", 0.8057, 0.7859, 0.7263], ["O", 0.0212, 0.2361, 0.8971], ["O", 0.8127, 0.9054, 0.4581], ["Si", 0.5108, 0.2388, 0.725], ["O", 0.3926, 0.5838, 0.6415], ["Ti", 0.0324, 0.5373, 0.7171], ["O", 0.918, 0.3879, 0.9813], ["Si", 0.1586, 0.4908, 0.584], ["O", 0.1648, 0.0584, 0.9281], ["O", 0.3842, 0.0421, 0.5905], ["Ti", 0.6172, 0.3837, 0.5591], ["O", 0.9856, 0.9826, 0.8697], ["O", 0.849, 0.4407, 0.4673], ["O", 0.0055, 0.8177, 0.4862], ["O", 0.3478, 0.9795, 0.8958], ["Si", 0.2631, 0.091, 0.8961], ["O", 0.1787, 0.8736, 0.8581], ["O", 0.1435, 0.0862, 0.7378], ["O", 0.9254, 0.433, 0.8977], ["O", 0.6373, 0.0806, 0.4541], ["O", 0.8176, 0.0322, 0.9425], ["O", 0.5011, 0.287, 0.5495], ["O", 0.0143, 0.0233, 0.5612], ["Ti", 0.8842, 0.3439, 0.7794], ["Si", 0.9599, 0.0955, 0.523], ["O", 0.7939, 0.2425, 0.9012], ["Ti", 0.9678, 0.4927, 0.9452], ["O", 0.6953, 0.1526, 0.6306], ["O", 0.5427, 0.4305, 0.803], ["O", 0.281, 0.2425, 0.5187], ["Ti", 0.48, 0.5, 0.846], ["O", 0.6557, 0.8275, 0.9219], ["Si", 0.4876, 0.5802, 0.606], ["O", 0.5067, 0.2067, 0.6769], ["O", 0.4401, 0.905, 0.4657], ["O", 0.0648, 0.6537, 0.9598], ["O", 0.959, 0.7683, 0.6296], ["O", 0.8358, 0.8228, 0.9855], ["O", 0.5519, 0.9859, 0.6466], ["Ti", 0.3372, 0.8971, 0.5885], ["O", 0.422, 0.3791, 0.9713], ["O", 0.2141, 0.4876, 0.5395], ["O", 0.8794, 0.7867, 0.9105], ["O", 0.8637, 0.9993, 0.6297], ["O", 0.2306, 0.8056, 0.9317], ["O", 0.2184, 0.9011, 0.5003], ["O", 0.5476, 0.6363, 0.843], ["O", 0.1797, 0.8769, 0.5825], ["Si", 0.2846, 0.7666, 0.7624], ["O", 0.7055, 0.8498, 0.6447], ["O", 0.1017, 0.1948, 0.9821], ["O", 0.9862, 0.23, 0.5283], ["O", 0.0268, 0.9025, 0.9602], ["Si", 0.1063, 0.9626, 0.7541], ["O", 0.9971, 0.6748, 0.7382], ["O", 0.9464, 0.5124, 0.6728], ["O", 0.7572, 0.0312, 0.7043], ["O", 0.0003, 0.9001, 0.7329], ["O", 0.1593, 0.6103, 0.6061], ["Ti", 0.443, 0.0995, 0.6449], ["O", 0.6608, 0.1304, 0.9865], ["Ti", 0.8068, 0.5164, 0.6497], ["O", 0.1829, 0.7632, 0.6575], ["O", 0.8097, 0.5908, 0.6003], ["O", 0.7601, 0.3654, 0.6529], ["Si", 0.9267, 0.7896, 0.7482], ["O", 0.6031, 0.162, 0.7494], ["O", 0.2182, 0.8849, 0.7537], ["Ti", 0.8755, 0.9353, 0.8246], ["Ti", 0.2491, 0.6534, 0.8437], ["Si", 0.1827, 0.672, 0.9329], ["Si", 0.6459, 0.9203, 0.8859], ["O", 0.3971, 0.4429, 0.4736], ["Si", 0.7212, 0.4588, 0.484], ["Ti", 0.6949, 0.1516, 0.9308], ["O", 0.9935, 0.4282, 0.7545], ["O", 0.0941, 0.0209, 0.6512], ["O", 0.6326, 0.4617, 0.9468], ["O", 0.1958, 0.0911, 0.8522], ["Ti", 0.3435, 0.5432, 0.5171], ["O", 0.5504, 0.7682, 0.6975], ["O", 0.6303, 0.7791, 0.7787], ["O", 0.6099, 0.9401, 0.5185], ["O", 0.8029, 0.0267, 0.7916], ["O", 0.3522, 0.2282, 0.6109], ["O", 0.3177, 0.7027, 0.7208], ["Ti", 0.1392, 0.2548, 0.9313], ["O", 0.6676, 0.3327, 0.4895], ["O", 0.2856, 0.5975, 0.9486], ["O", 0.7816, 0.7924, 0.5732], ["O", 0.6195, 0.0488, 0.9011], ["O", 0.7398, 0.308, 0.5764], ["O", 0.0612, 0.596, 0.4787], ["O", 0.3939, 0.8279, 0.6309], ["O", 0.4349, 0.0744, 0.5156], ["O", 0.2125, 0.2571, 0.6743], ["O", 0.1745, 0.5396, 0.6951], ["Ti", 0.7642, 0.7354, 0.9471], ["Si", 0.4722, 0.943, 0.5127], ["Ti", 0.5247, 0.7733, 0.8179], ["O", 0.0288, 0.4406, 0.5778], ["O", 0.0642, 0.7354, 0.548], ["Ti", 0.5463, 0.8139, 0.647], ["O", 0.571, 0.4668, 0.6026], ["O", 0.6662, 0.7275, 0.5028], ["O", 0.3298, 0.5286, 0.8358], ["Si", 0.7693, 0.2621, 0.6218], ["O", 0.8238, 0.0845, 0.5175], ["O", 0.746, 0.6385, 0.6718], ["O", 0.5546, 0.3682, 0.7286]]}, "structure_after_r2scan": {"lattice_angstrom": [[11.782, 0.0, 0.0], [0.0, 11.782, 0.0], [0.0, 0.0, 33.084]], "sites_fractional": [["Ga", 0.9748, 0.9403, 0.4463], ["In", 0.2847, 0.2911, 0.4565], ["Ga", 0.9747, 0.5026, 0.4453], ["In", 0.2928, 0.7945, 0.4594], ["Ga", 0.5118, 0.0049, 0.4268], ["In", 0.7276, 0.2442, 0.4406], ["Ga", 0.5019, 0.4995, 0.4319], ["In", 0.7229, 0.7302, 0.4481], ["As", 0.1149, 0.3755, 0.4094], ["As", 0.3753, 0.1408, 0.4022], ["As", 0.1264, 0.8618, 0.4044], ["As", 0.3824, 0.645, 0.4016], ["As", 0.6071, 0.3645, 0.3913], ["As", 0.8929, 0.1255, 0.4057], ["As", 0.6213, 0.8617, 0.3931], ["As", 0.8779, 0.6353, 0.4], ["Ga", 0.0024, 0.2498, 0.3588], ["In", 0.2455, 0.0001, 0.3576], ["Ga", 0.0023, 0.7489, 0.3559], ["In", 0.2481, 0.5032, 0.3599], ["Ga", 0.4911, 0.242, 0.3517], ["In", 0.7589, 0.0068, 0.3569], ["Ga", 0.4967, 0.7465, 0.3526], ["In", 0.7514, 0.5019, 0.3553], ["As", 0.1151, 0.125, 0.3116], ["As", 0.385, 0.375, 0.3116], ["As", 0.1151, 0.625, 0.3116], ["As", 0.385, 0.875, 0.3116], ["As", 0.6151, 0.125, 0.3116], ["As", 0.885, 0.375, 0.3116], ["As", 0.6151, 0.625, 0.3116], ["As", 0.885, 0.875, 0.3116], ["Ga", 0.0, 0.0, 0.2671], ["In", 0.25, 0.25, 0.2671], ["Ga", 0.0, 0.5, 0.2671], ["In", 0.25, 0.75, 0.2671], ["Ga", 0.5, 0.0, 0.2671], ["In", 0.75, 0.25, 0.2671], ["Ga", 0.5, 0.5, 0.2671], ["In", 0.75, 0.75, 0.2671], ["As", 0.1151, 0.375, 0.2226], ["As", 0.385, 0.125, 0.2226], ["As", 0.1151, 0.875, 0.2226], ["As", 0.385, 0.625, 0.2226], ["As", 0.6151, 0.375, 0.2226], ["As", 0.885, 0.125, 0.2226], ["As", 0.6151, 0.875, 0.2226], ["As", 0.885, 0.625, 0.2226], ["Ga", 0.0, 0.25, 0.1781], ["In", 0.25, 0.0, 0.1781], ["Ga", 0.0, 0.75, 0.1781], ["In", 0.25, 0.5, 0.1781], ["Ga", 0.5, 0.25, 0.1781], ["In", 0.75, 0.0, 0.1781], ["Ga", 0.5, 0.75, 0.1781], ["In", 0.75, 0.5, 0.1781], ["As", 0.1151, 0.125, 0.1335], ["As", 0.385, 0.375, 0.1335], ["As", 0.1151, 0.625, 0.1335], ["As", 0.385, 0.875, 0.1335], ["As", 0.6151, 0.125, 0.1335], ["As", 0.885, 0.375, 0.1335], ["As", 0.6151, 0.625, 0.1335], ["As", 0.885, 0.875, 0.1335], ["Ga", 0.0047, 0.9979, 0.0904], ["In", 0.2595, 0.2426, 0.0851], ["Ga", 0.9994, 0.5055, 0.089], ["In", 0.255, 0.7475, 0.0885], ["Ga", 0.4875, 0.0079, 0.0874], ["In", 0.7491, 0.2501, 0.0894], ["Ga", 0.505, 0.4915, 0.0896], ["In", 0.7551, 0.7454, 0.0891], ["As", 0.1337, 0.3939, 0.046], ["As", 0.3692, 0.1056, 0.0334], ["As", 0.1106, 0.8688, 0.045], ["As", 0.3888, 0.6144, 0.0454], ["As", 0.6116, 0.3633, 0.0436], ["As", 0.8931, 0.1278, 0.0469], ["As", 0.6208, 0.8899, 0.0497], ["As", 0.8766, 0.6123, 0.044], ["Ga", 0.9903, 0.2858, 0.0106], ["In", 0.1332, 0.0178, 0.9851], ["Ga", 0.9716, 0.7612, 0.9984], ["In", 0.2842, 0.4786, 0.9923], ["Ga", 0.527, 0.2087, 0.9986], ["In", 0.7713, 0.9915, 0.0022], ["Ga", 0.5385, 0.7289, 0.0178], ["In", 0.7205, 0.5008, 0.9943], ["Ti", 0.6266, 0.6985, 0.7225], ["Si", 0.574, 0.4317, 0.7557], ["Ti", 0.2269, 0.122, 0.7013], ["Ti", 0.7302, 0.003, 0.4866], ["Si", 0.5159, 0.3764, 0.9358], ["O", 0.6942, 0.5088, 0.5305], ["O", 0.8233, 0.596, 0.9477], ["O", 0.1201, 0.62, 0.8864], ["O", 0.3153, 0.7404, 0.866], ["Ti", 0.089, 0.744, 0.6145], ["O", 0.8993, 0.2152, 0.615], ["O", 0.5445, 0.2372, 0.9399], ["O", 0.8563, 0.6626, 0.5074], ["O", 0.3169, 0.029, 0.671], ["Si", 0.0707, 0.9665, 0.8373], ["O", 0.4805, 0.4053, 0.8894], ["O", 0.1166, 0.2245, 0.598], ["O", 0.7083, 0.4028, 0.7621], ["Ti", 0.7117, 0.0949, 0.7473], ["Si", 0.2435, 0.843, 0.8861], ["O", 0.5168, 0.8688, 0.8508], ["O", 0.4354, 0.8528, 0.5439], ["Si", 0.2278, 0.2743, 0.6245], ["O", 0.8743, 0.7781, 0.7877], ["O", 0.7334, 0.8718, 0.8528], ["Ti", 0.795, 0.7277, 0.6249], ["O", 0.1776, 0.6578, 0.7919], ["Ti", 0.3859, 0.1784, 0.5497], ["O", 0.0265, 0.9499, 0.7918], ["Si", 0.9909, 0.6881, 0.5072], ["O", 0.3681, 0.7662, 0.7835], ["O", 0.454, 0.5232, 0.5588], ["Si", 0.8705, 0.3051, 0.8759], ["O", 0.2309, 0.4057, 0.6122], ["O", 0.5717, 0.5594, 0.738], ["O", 0.8197, 0.2023, 0.7473], ["O", 0.3443, 0.1793, 0.7325], ["O", 0.0347, 0.0239, 0.4909], ["O", 0.8615, 0.3134, 0.827], ["O", 0.5565, 0.6846, 0.6025], ["Ti", 0.2508, 0.6136, 0.669], ["Ti", 0.0856, 0.8888, 0.5336], ["Ti", 0.9945, 0.2947, 0.5773], ["Ti", 0.9282, 0.9435, 0.9203], ["O", 0.0931, 0.4104, 0.9364], ["O", 0.6345, 0.6641, 0.9831], ["Ti", 0.7087, 0.9941, 0.647], ["O", 0.3313, 0.6654, 0.4993], ["Ti", 0.7326, 0.6726, 0.5427], ["O", 0.6449, 0.5446, 0.4544], ["O", 0.2376, 0.1995, 0.9048], ["Ti", 0.9859, 0.0658, 0.622], ["O", 0.7721, 0.7622, 0.7176], ["O", 0.9858, 0.2369, 0.8898], ["O", 0.8207, 0.9024, 0.4599], ["Si", 0.4756, 0.2138, 0.7219], ["O", 0.3889, 0.5713, 0.6384], ["Ti", 0.994, 0.5131, 0.7057], ["O", 0.9013, 0.3919, 0.9803], ["Si", 0.1625, 0.4877, 0.5817], ["O", 0.1024, 0.0306, 0.9201], ["O", 0.352, 0.0341, 0.5839], ["Ti", 0.6128, 0.3852, 0.5583], ["O", 0.9463, 0.9683, 0.8593], ["O", 0.8443, 0.4341, 0.4679], ["O", 0.0158, 0.8136, 0.4866], ["O", 0.2994, 0.9691, 0.8923], ["Si", 0.2061, 0.0731, 0.8904], ["O", 0.1392, 0.8565, 0.8532], ["O", 0.1243, 0.0517, 0.7339], ["O", 0.8868, 0.4322, 0.895], ["O", 0.6381, 0.0836, 0.4523], ["O", 0.8133, 0.0361, 0.9386], ["O", 0.5061, 0.2793, 0.5546], ["O", 0.0017, 0.0239, 0.5632], ["Ti", 0.8429, 0.337, 0.7721], ["Si", 0.9615, 0.097, 0.5232], ["O", 0.7625, 0.2386, 0.8959], ["Ti", 0.9446, 0.4916, 0.9409], ["O", 0.6893, 0.1314, 0.6191], ["O", 0.5113, 0.4143, 0.7989], ["O", 0.2864, 0.2383, 0.5165], ["Ti", 0.4591, 0.484, 0.8436], ["O", 0.6339, 0.8191, 0.9205], ["Si", 0.4894, 0.563, 0.6055], ["O", 0.4934, 0.1764, 0.6746], ["O", 0.4431, 0.9075, 0.4667], ["O", 0.0385, 0.6483, 0.9603], ["O", 0.9457, 0.7457, 0.634], ["O", 0.8111, 0.8108, 0.9906], ["O", 0.5361, 0.9724, 0.6347], ["Ti", 0.3145, 0.8885, 0.5768], ["O", 0.412, 0.3821, 0.9684], ["O", 0.2192, 0.4828, 0.5375], ["O", 0.867, 0.8089, 0.9145], ["O", 0.8632, 0.9861, 0.6367], ["O", 0.1891, 0.7985, 0.9285], ["O", 0.2262, 0.8868, 0.5165], ["O", 0.5194, 0.6237, 0.8385], ["O", 0.1491, 0.8751, 0.5889], ["Si", 0.2548, 0.7286, 0.7594], ["O", 0.6869, 0.836, 0.6422], ["O", 0.0765, 0.1952, 0.9748], ["O", 0.9909, 0.2309, 0.5277], ["O", 0.9934, 0.9077, 0.9694], ["Si", 0.0792, 0.9277, 0.7461], ["O", 0.964, 0.649, 0.7289], ["O", 0.9, 0.4925, 0.6641], ["O", 0.7114, 0.0232, 0.6995], ["O", 0.9709, 0.8728, 0.7233], ["O", 0.168, 0.6087, 0.6034], ["Ti", 0.4238, 0.083, 0.6391], ["O", 0.6527, 0.1153, 0.9827], ["Ti", 0.7513, 0.4936, 0.6433], ["O", 0.1702, 0.7452, 0.66], ["O", 0.7866, 0.5863, 0.5983], ["O", 0.7377, 0.3343, 0.6554], ["Si", 0.8944, 0.7641, 0.7388], ["O", 0.5667, 0.1479, 0.751], ["O", 0.1847, 0.8416, 0.747], ["Ti", 0.8399, 0.903, 0.8171], ["Ti", 0.2211, 0.6288, 0.844], ["Si", 0.1537, 0.6624, 0.9325], ["Si", 0.6213, 0.8977, 0.8806], ["O", 0.3972, 0.4374, 0.4711], ["Si", 0.7174, 0.4599, 0.4845], ["Ti", 0.6777, 0.1384, 0.9257], ["O", 0.956, 0.4084, 0.745], ["O", 0.0898, 0.056, 0.656], ["O", 0.6292, 0.4429, 0.9461], ["O", 0.1513, 0.0748, 0.8448], ["Ti", 0.3526, 0.5291, 0.5158], ["O", 0.5179, 0.7633, 0.6895], ["O", 0.6016, 0.767, 0.772], ["O", 0.6252, 0.9398, 0.5173], ["O", 0.7663, 0.002, 0.7866], ["O", 0.346, 0.2189, 0.6093], ["O", 0.2914, 0.6557, 0.7199], ["Ti", 0.1018, 0.2635, 0.9246], ["O", 0.6593, 0.3358, 0.4918], ["O", 0.2614, 0.5986, 0.95], ["O", 0.782, 0.7888, 0.5745], ["O", 0.6154, 0.0314, 0.8939], ["O", 0.7423, 0.318, 0.5771], ["O", 0.0519, 0.5861, 0.4837], ["O", 0.3691, 0.8201, 0.6204], ["O", 0.4529, 0.0738, 0.5168], ["O", 0.2037, 0.2529, 0.6713], ["O", 0.139, 0.5162, 0.6841], ["Ti", 0.7491, 0.7382, 0.9471], ["Si", 0.4875, 0.9413, 0.5127], ["Ti", 0.499, 0.7582, 0.8122], ["O", 0.0312, 0.4411, 0.5774], ["O", 0.0407, 0.7304, 0.551], ["Ti", 0.5204, 0.8065, 0.6381], ["O", 0.5904, 0.4636, 0.6098], ["O", 0.6454, 0.7265, 0.5047], ["O", 0.3058, 0.5051, 0.8406], ["Si", 0.7591, 0.2469, 0.6195], ["O", 0.8264, 0.0931, 0.5152], ["O", 0.7004, 0.612, 0.6694], ["O", 0.5072, 0.3476, 0.7248]]}, "definitions": "The barrier for holes is the channel's valence edge less the insulator's, and that for electrons is the insulator's conduction edge less the channel's. By our own rule, the glass's valence edge passes over one filled level for every 20 anions, which in oxides usually puts it 0.2 to 0.7 eV under the highest, and with nitrogen can put it further. Its conduction edge passes over up to as many empty levels that are spread over fewer than ten atoms.", "run_times": ["r²SCAN and HSE06 on the channel's crystal in our DFT code (8 atoms): 279 s on 16 vCPUs (AMD EPYC).", "melt, quench and vibrations of the glass with PET-MAD, 6 runs (105 atoms): 3,016 to 3,149 s each on 4 vCPUs (AMD EPYC).", "r²SCAN relaxation of the glass in our DFT code, 6 runs (105 atoms): 225 to 812 s each on 16 vCPUs (AMD EPYC, Intel Xeon).", "levels of the glass in our DFT code, once with HSE06 and twice with dielectric-dependent PBE0, 6 runs (105 atoms): 251 to 456 s each on 16 vCPUs (AMD EPYC, Intel Xeon).", "melt and quench of the insulator on the channel with PET-MAD, 10 runs (250 atoms): 1,207 to 1,949 s each on 16 vCPUs (AMD EPYC).", "r²SCAN relaxation of the stack in our DFT code, 10 runs (250 atoms): 204 to 811 s each on 16 vCPUs (AMD EPYC, Intel Xeon)."]}